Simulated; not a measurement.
{"formula": "YMn2Si3", "space_group": "Cmcm", "property": "relaxed structure and formation energy", "method": {"name": "r²SCAN", "program": "dft", "known_error": "On magnetic metals in our tests, it missed measured formation enthalpies by 0.08 eV per atom and volumes by 2% on average. Its competing phases and elements may have used any of our builds. Put on one zero, their energies agreed within 0.13 meV per atom in nine of ten, but about one magnetic run in fifty ended in another state."}, "notes": ["A learned potential took the relaxation's first steps, and DFT finished it. No distortion of lower symmetry was looked for, except any that an order of spins or orbitals brings, so the crystal may be unstable against one.", "The hull is built from a list of measured and predicted phases of these elements, in the same method. Most of those were relaxed by a learned potential and then loosely by DFT, which in a few left the potential's cell as it was.", "In our tests the cohesive energies of 22 transition metals missed by 0.4 eV per atom on average, and a compound carries its elements' errors in proportion.", "The states at the Fermi level are averaged over about 0.1 eV.", "A label such as Si1 counts that element's sites, in the structure's order.", "The formation energy is relative to hcp Y (ferromagnetic in r²SCAN, unlike the real metal; the moments lower that metal by about 40 meV per Y atom), antiferromagnetic δ-Mn (lower in r²SCAN than its usual form) and diamond Si.", "Our list of phases has no other structure of this formula, so none was compared.", "r²SCAN can give a metal moments that are too large, or that the real one lacks, and can choose the wrong order."], "caution": "Some of these results are doubtful; see the notes after them.", "structure": {"cell": {"a": 9.495, "b": 7.486, "c": 5.103}, "sites": [["Y", "4c", 0, 0.1728, 0.25], ["Mn", "8e", 0.2958, 0, 0], ["Si", "4c", 0, 0.5671, 0.25], ["Si", "8g", 0.1848, 0.7808, 0.25]], "relaxed_in": "r²SCAN", "before_relaxation": {"source": "a calculated one from the Alexandria database", "space_group": "Cmcm", "cell": {"a": 9.473, "b": 7.392, "c": 5.123}, "sites": [["Y", "4c", 0, 0.1651, 0.25], ["Mn", "8e", 0.297, 0, 0], ["Si", "4c", 0, 0.5618, 0.25], ["Si", "8g", 0.1844, 0.7823, 0.25]]}}, "values": {"formation_energy_eV_per_atom": -0.468, "energy_above_hull_meV_per_atom": 72, "cohesive_energy_eV_per_atom": 4.56, "band_gap_eV": 0.0, "states_at_fermi_level_per_eV_per_atom": 0.33, "unenhanced_sommerfeld_coefficient_mJ_per_K2_per_mol_of_atoms": 0.77, "density_g_per_cm3": 5.18, "volume_Å3_per_atom": 15.11, "magnetic_order": "antiferromagnetic", "kind_of_order_is_decided_in_this_method": true, "net_moment_μB_per_formula_unit": 0.0, "dimensions_of_bonding": 3, "is_polar": false, "nearest_neighbours_Å": {"Mn–Si": 2.33, "Si–Si": 2.37, "Y–Si": 2.95}, "neighbours": {"Y": "11 Si at 2.95 to 3.42 Å, 8 Mn (4 at 3.35 and 4 at 3.37 Å) and 2 Y at 3.63 Å", "Mn": "6 Si (2 at 2.33, 2 at 2.37 and 2 at 2.47 Å), 2 Mn at 2.55 Å and 4 Y (2 at 3.35 and 2 at 3.37 Å)", "Si1": "4 Si (2 at 2.37 and 2 at 2.74 Å), 4 Mn at 2.37 Å and 3 Y (1 at 2.95 and 2 at 3.21 Å)", "Si2": "4 Mn (2 at 2.33 and 2 at 2.47 Å), 1 Si at 2.37 Å and 4 Y (1 at 3.10, 2 at 3.12 and 1 at 3.42 Å) [2 more Si at 2.87 Å]"}, "lowest_mixture_of_other_formulas": [{"formula": "YMnSi2", "space_group": "Cmcm", "share_of_atoms": 0.667, "formation_energy_eV_per_atom": -0.645, "structure_is_by_analogy": true}, {"formula": "MnSi", "space_group": "P2_13", "share_of_atoms": 0.333, "formation_energy_eV_per_atom": -0.332, "structure_is_from": "the Materials Project"}], "energy_above_that_mixture_meV_per_atom": 72}, "notes_on_the_results": {"notes": ["In its magnetic order, a distortion shifts atoms by up to 0.03 Å, which is averaged out in the structure that is given."]}, "run_times": {"relaxation_and_ground_state": ["The learned potential PET-OMat, first guess at the structure, which DFT may not use (12 atoms): 9 s on 4 vCPUs (AMD EPYC).", "r²SCAN single point, 11 runs (12 atoms): from 8 s (192 k-points, light settings) to 31 s (192 k-points, spin-polarised, light settings) on 4 vCPUs, summing to 3.7 min.", "r²SCAN single point, 18 runs (spin-polarised): from 9 s to 25 s (both of those: 24 atoms, 96 k-points, light settings) on 16 vCPUs (AMD EPYC), summing to 4.8 min.", "r²SCAN relaxation, 4 runs (spin-polarised): from 16 s (24 atoms, 120 k-points, 5 steps) to 48 s (24 atoms, 108 k-points, 8 steps) on 16 vCPUs (AMD EPYC), summing to 1.9 min.", "r²SCAN single point (12 atoms, 192 k-points, spin-polarised, light settings): 13 s on 16 vCPUs (AMD EPYC).", "r²SCAN relaxation (24 atoms, 108 k-points, spin-polarised, 8 steps): 3.3 min on 16 vCPUs (AMD EPYC).", "r²SCAN single point with band energies (24 atoms, 240 k-points, bands at 213 k-points, spin-polarised): 75 s on 16 vCPUs (AMD EPYC).", "Together these used 3.3 vCPU-hours."]}}